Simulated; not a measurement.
{"formula": "Mg2CoO4", "space_group": "Fd-3m", "property": "relaxed structure and formation energy", "method": {"name": "r²SCAN+U (U = 2.3 eV on Co)", "program": "dft", "known_error": "On oxides and halides with a U in our tests, it missed measured formation enthalpies by 0.03 eV per atom and volumes by 1% on average. Its competing phases and elements may have used any of our builds. Put on one zero, their energies agreed within 0.13 meV per atom in nine of ten, but about one magnetic run in fifty ended in another state."}, "notes": ["A learned potential took the relaxation's first steps, and DFT finished it. No distortion of lower symmetry was looked for, except any that an order of spins or orbitals brings, so the crystal may be unstable against one.", "The hull is built from a list of measured and predicted phases of these elements, in the same method. Most of those were relaxed by a learned potential and then loosely by DFT, which in a few left the potential's cell as it was.", "The energies of the metals with a U, and of O₂, F₂ and Cl₂, each have a shift that is fitted to measured formation enthalpies.", "The formation energy is relative to hcp Mg, Co's fitted energy and O₂'s fitted energy.", "Our list of phases has no other structure of this formula, so none was compared.", "The relaxed crystal is itself among the listed phases, one from the Materials Project.", "Its gap is called direct or indirect in the zone of the magnetic cell, which is twice as large as the crystal's primitive cell and folds its bands.", "In our tests on oxides, the gap in r²SCAN with a U missed measured ones by 0.5 eV on average, and was about as often too wide as too narrow.", "r²SCAN+U can choose the wrong magnetic order, or give one to a crystal that really has none."], "structure": {"origin_choice": 2, "cell": {"a": 8.315}, "sites": [["Mg", "16c", 0, 0, 0], ["Co", "8b", 0.375, 0.375, 0.375], ["O", "32e", 0.2488, 0.2488, 0.2488]], "relaxed_in": "r²SCAN+U (U = 2.3 eV on Co)", "before_relaxation": {"source": "a calculated one from the Open Quantum Materials Database", "space_group": "Fd-3m", "origin_choice": 2, "cell": {"a": 8.303}, "sites": [["Mg", "16c", 0, 0, 0], ["Co", "8b", 0.375, 0.375, 0.375], ["O", "32e", 0.2485, 0.2485, 0.2485]]}}, "values": {"formation_energy_eV_per_atom": -2.059, "energy_above_hull_meV_per_atom": 138, "band_gap_eV": 1.38, "gap_is_direct": true, "least_direct_gap_eV": 1.38, "density_g_per_cm3": 3.96, "volume_Å3_per_atom": 10.26, "magnetic_order": "antiferromagnetic", "kind_of_order_is_decided_in_this_method": true, "net_moment_μB_per_formula_unit": 0.0, "dimensions_of_bonding": 3, "is_polar": false, "nearest_neighbours_Å": {"Co–O": 1.82, "Mg–O": 2.07}, "neighbours": {"Mg": "6 O at 2.07 Å [MgO₆ octahedron]", "Co": "4 O at 1.82 Å [CoO₄ tetrahedron]", "O": "1 Co at 1.82 Å and 3 Mg at 2.07 Å"}, "shortest_distances_of_other_pairs_Å": {"Mg–Mg": 2.94, "Mg–Co": 3.45, "Co–Co": 3.6}, "lowest_mixture_of_other_formulas": [{"formula": "Mg6CoO8", "space_group": "Fm-3m", "share_of_atoms": 0.584, "formation_energy_eV_per_atom": -2.65, "structure_is_by_analogy": true}, {"formula": "MgCo2O4", "space_group": "Fd-3m", "share_of_atoms": 0.364, "formation_energy_eV_per_atom": -1.78, "structure_is_from": "the Materials Project"}, {"formula": "O2", "share_of_atoms": 0.052}], "energy_above_that_mixture_meV_per_atom": 138}, "notes_on_the_results": {"notes": ["Through its 6 O, Mg shares edges with 6 Mg, and corners with 6 Co. Through its 4 O, Co shares corners with 12 Mg.", "Occupations of the d shells' natural orbitals, out of 1 for each spin, with U = 2.3 eV on Co: Co, majority 1.00 × 2, 0.99 × 3 and minority 0.39 × 3, 0.33 × 2."]}, "run_times": {"relaxation_and_ground_state": ["The learned potential PET-OMat, first guess at the structure, which DFT may not use (14 atoms): 10 s on 4 vCPUs (AMD EPYC).", "r²SCAN+U single point, 9 runs: from 5 s (14 atoms, 4×4×4 k-mesh, spin-polarised) to 15 s (28 atoms, 32 k-points, spin-polarised, light settings) on 4 vCPUs (AMD EPYC), summing to 84 s.", "r²SCAN+U single point (28 atoms, 150 k-points, spin-polarised): 15 s on 16 vCPUs (AMD EPYC).", "r²SCAN+U relaxation (14 atoms, 4×4×4 k-mesh, spin-polarised, 5 steps): 15 s on 4 vCPUs (AMD EPYC).", "r²SCAN+U single point with band energies, 2 runs (28 atoms, 150 k-points, spin-polarised): 22 s (bands at 28 k-points) and 48 s (bands at 105 k-points) on 16 vCPUs (AMD EPYC).", "Together these used 30 vCPU-minutes."]}}